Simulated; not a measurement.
{"formula": "Ca3Ir4Ge13", "space_group": "Pm-3n", "property": "Bader charges", "method": {"name": "r²SCAN, with Bader's analysis of the density", "program": "our DFT code", "known_error": "In our tests on over 100 crystals, our DFT code's and VASP's mean charges of an element differed by 0.01 e in the median, and by about 0.3 e at most, in perchlorates, where our DFT code's match a calculation with all the electrons."}, "notes": ["Sites are numbered by element in the order of the structure's list, and are given only where an element's atoms differ by 0.05 e or more.", "A Bader charge is not an oxidation state: in a salt it's usually smaller, and in an alloy it also counts how the atoms share the space.", "Our own script averages the atoms' charges, and gives any maximum of the density on a bond between two like atoms of a non-metal or metalloid to those atoms.", "Electrons between the atoms, as in an electride, count as an atom's unless the density has a maximum there.", "The values leave out spin–orbit coupling."], "values": {"mean_charges_e": {"Ca": 1.4, "Ir": -1.17, "Ge": 0.04}, "charges_of_unlike_sites_e": {"Ge1": -0.26, "Ge2": 0.06}, "mean_basin_volumes_Å3": {"Ca": 12.9, "Ir": 21.9, "Ge": 18.7}}, "structure": {"cell": {"a": 9.043}, "sites": [["Ca", "6c", 0.25, 0, 0.5], ["Ir", "8e", 0.25, 0.25, 0.25], ["Ge", "2a", 0, 0, 0], ["Ge", "24k", 0, 0.1418, 0.2948]], "relaxed_in": "r²SCAN", "starting_structure": "a calculated one from the Materials Project"}, "ground_state": {"method": "r²SCAN", "program": "our DFT code", "energy_above_hull_meV_per_atom": 35, "magnetic_order": "none"}, "run_times": {"this_property": ["Our DFT code, r²SCAN single point with Bader charges (40 atoms, 128 k-points): 42 s on 16 vCPUs (AMD EPYC)."]}}